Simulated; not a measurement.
{"formula": "KHg2Np3Cl12", "space_group": "C2/m", "property": "relaxed structure and formation energy", "method": {"name": "r²SCAN+U (U = 1 eV on Np)", "program": "dft", "known_error": "On 18 oxides and halides of Np and Pu in our tests, each left out of the fit of its elements' energies, it missed measured formation enthalpies by 0.04 eV per atom on average, but, partly against estimated enthalpies, it put some halides 0.05 to 0.27 too low."}, "notes": ["DFT took every step of the relaxation. No distortion of lower symmetry was looked for, except any that an order of spins or orbitals brings, so the crystal may be unstable against one.", "The values with spin–orbit coupling rest on a further run, with no atom moved and the spins started along c. All the others leave it out.", "The hull is built from a list of measured and predicted phases of these elements, in the same method. Most of those were relaxed by a learned potential and then loosely by DFT, which in a few left the potential's cell as it was.", "The energies of the metals with a U, and of O₂, F₂ and Cl₂, each have a shift that is fitted to measured formation enthalpies.", "In our tests on halides, partly against estimated enthalpies, the method favoured trivalent Np too much, by up to 0.25 eV per atom, which bears on the energy above the hull.", "A label such as Np1 counts that element's sites, in the structure's order.", "The formation energy is relative to bcc K, solid Hg, Np's fitted energy and Cl₂'s fitted energy.", "Our list of phases has no other structure of this formula, so none was compared.", "The moments on neptunium are the spins alone, without the orbital moment, which opposes the spin and is usually as large or larger. The real moments on neptunium, and their order, may be quite different, or they may vanish.", "Neptunium has no stable isotope, so this crystal is radioactive.", "Its two gaps alone don't show whether spin–orbit coupling has inverted the bands.", "The formation energy isn't corrected for spin–orbit coupling.", "In our tests on NpO₂ and PuO₂, the gap in r²SCAN+U was 0.9 to 1.4 eV too narrow (against the measured gaps in McCleskey et al., J. Appl. Phys. 113, 013515, 2013).", "With spin–orbit coupling a gap in r²SCAN+U is usually too narrow, unless the bands are inverted, so it needn't be nearer the real one than the gap without.", "r²SCAN+U can choose the wrong magnetic order, or give one to a crystal that really has none.", "With a U, an order of the f orbitals can distort a crystal far more than it really does."], "caution": "Some of these results are doubtful; see the notes after them.", "values": {"formation_energy_eV_per_atom": -1.853, "energy_above_hull_meV_per_atom": 199, "band_gap_eV": 0.36, "gap_is_direct": true, "least_direct_gap_eV": 0.36, "density_g_per_cm3": 3.13, "volume_Å3_per_atom": 46.41, "magnetic_order": "ferromagnetic", "kind_of_order_is_decided_in_this_method": false, "net_moment_μB_per_formula_unit": 10.0, "band_gap_with_spin_orbit_eV": 0.18, "dimensions_of_bonding": 3, "is_polar": false, "nearest_neighbours_Å": {"Np–Cl": 2.53, "K–Cl": 3.04, "Hg–Hg": 3.32}, "neighbours": {"K": "6 Cl (2 at 3.04 and 4 at 3.20 Å) [KCl₆ octahedron, angles 77 to 103°]", "Hg": "1 Hg at 3.32 Å", "Np1": "6 Cl (2 at 2.63 and 4 at 2.81 Å) [NpCl₆ octahedron]", "Np2": "6 Cl (2 at 2.53, 2 at 2.65 and 2 at 2.71 Å) [NpCl₆ octahedron]", "Cl1 and Cl4": "1 Np at 2.53 to 2.63 Å and 1 K at 3.04 to 3.20 Å", "Cl2 and Cl3": "2 Np at 2.65 to 2.81 Å (139 to 141° apart)"}, "lowest_mixture_of_other_formulas": [{"formula": "NpCl3", "space_group": "P6_3/m", "share_of_atoms": 0.556, "formation_energy_eV_per_atom": -2.461, "structure_is_from": "the Materials Project"}, {"formula": "HgCl", "space_group": "I4/mmm", "share_of_atoms": 0.222, "formation_energy_eV_per_atom": -0.699, "structure_is_from": "the Materials Project"}, {"formula": "K2NpCl5", "space_group": "Pnma", "share_of_atoms": 0.222, "formation_energy_eV_per_atom": -2.386, "structure_is_by_analogy": true}], "energy_above_that_mixture_meV_per_atom": 199}, "structure": {"cell": {"a": 17.929, "b": 10.167, "c": 10.844, "beta": 122.32}, "sites": [["K", "2a", 0, 0, 0], ["Hg", "4i", 0.4434, 0, 0.3189], ["Np", "2c", 0, 0, 0.5], ["Np", "4f", 0.25, 0.25, 0.5], ["Cl", "4i", 0.0544, 0, 0.778], ["Cl", "4i", 0.312, 0, 0.5599], ["Cl", "8j", 0.1244, 0.1948, 0.5514], ["Cl", "8j", 0.1478, 0.1963, 0.2323]], "relaxed_in": "r²SCAN+U (U = 1 eV on Np)", "before_relaxation": {"source": "a calculated one from the Alexandria database", "left_out_as_compressed": true, "compared_with": "the relaxed cell, which is over 3% larger"}}, "notes_on_the_results": {"notes": ["The crystal's relaxation began in space group R-3m with 18 atoms in the primitive cell, and didn't keep that symmetry.", "Through its 6 Cl, each Np shares corners with 4 Np (Np–Cl–Np 139 to 141°). That count leaves out K and Hg.", "Started from a learned potential's guess instead, DFT relaxes the crystal into another form, which isn't clearly lower.", "The magnetic order is undecided, since the lowest states are too close to rank with confidence.", "Occupations of the f shells' natural orbitals, out of 1 for each spin, with U = 1 eV on Np: Np2, majority 1.00 × 3, 0.20, 0.18, 0.11, 0.00 and minority 0.12, 0.08, 0.07, 0.03 × 2, 0.02, 0.00; Np1, majority 0.99 × 2, 0.97, 0.94, 0.07, 0.03, 0.01 and minority 0.06, 0.03 × 2, 0.01 × 3, 0.00. These 5f orbitals are found without spin–orbit coupling, which would mix them, so the real states are combinations of them.", "The electrons with a U may settle in several states, and this is the lowest that a search found in this cell. The orbitals with a U have less symmetry than the starting structure, and the atoms were free to follow.", "The band gap is direct, at the zone-boundary point k = (1, 0, 0). Both edges of the gap belong to the majority spin. Here k is in the reciprocal axes of the conventional cell."]}, "run_times": {"relaxation_and_ground_state": ["The learned potential PET-OMat, first guess at the structure, which DFT may not use (18 atoms): 9 s on 4 vCPUs (Intel Xeon).", "r²SCAN+U single point, 12 runs (18 atoms, spin-polarised): from 60 s (9 k-points, light settings) to 3.2 min (16 k-points) on 4 vCPUs (Intel Xeon), summing to 26 min.", "r²SCAN+U single point, 38 runs (spin-polarised): from 27 s (18 atoms, 18 k-points, light settings) to 24 min (72 atoms, 16 k-points, light settings) on 16 vCPUs, summing to 1.8 h.", "r²SCAN+U single point (72 atoms, 16 k-points, spin-polarised, light settings): 24 min on 32 vCPUs (Intel Xeon).", "r²SCAN+U search for the lowest filling of the orbitals, 6 runs (18 atoms, 4 k-points, spin-polarised, light settings): 74 s to 30 min each on 4 vCPUs (Intel Xeon), summing to 84 min.", "r²SCAN+U relaxation, 26 runs (spin-polarised): from 74 s (18 atoms, 3×3×3 k-mesh, 2 steps) to 60 min (18 atoms, 4×4×4 k-mesh, 16 steps) on 16 vCPUs, summing to 4.6 h.", "r²SCAN+U relaxation, 3 runs (72 atoms, spin-polarised): from 72 min (64 k-points, 2 steps) to 1.7 h (64 k-points, 4 steps) on 32 vCPUs (Intel Xeon), summing to 4.3 h.", "r²SCAN+U single point with band energies, 3 runs (18 atoms, spin-polarised): from 67 s (16 k-points, bands at 14 k-points) to 4.4 min (60 k-points, bands at 79 k-points) on 16 vCPUs (Intel Xeon), summing to 7.6 min.", "r²SCAN+U+SOC single point with band energies (18 atoms, 16 k-points, bands at 14 k-points): 6.3 min on 16 vCPUs (AMD EPYC).", "r²SCAN+U+SOC single point with band energies (18 atoms, 16 k-points, with a search for the band edges over many further k-points): 34 min on 32 vCPUs (Intel Xeon).", "Together these used 284 vCPU-hours."]}}